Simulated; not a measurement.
{"formula": "Hf2N2Se", "space_group": "P6_3/mmc", "property": "point defect", "of": {"defect": "S on N's site"}, "method": {"name": "r²SCAN supercell at one k-point, searched from several starting structures in PBEsol, corrected for its size, and set against HSE06's band edges", "program": "VASP 6.6.1, with our DFT code for the band edges and the permittivity, and pydefect 0.10.1 for the correction"}, "notes": ["Charges from +1 to −1 were calculated, in a supercell of 70 atoms whose images lie 9.6 Å apart. There, at one mean-value k-point, away from Γ, VASP relaxed ten defect structures with PBEsol, and then, with r²SCAN, the best at each charge that the defect held. A relaxation stops, often at its first step in the second functional, once it is predicted to gain under 4 meV more in the first or 8 meV in the second, and that gain is counted. One that runs out of steps may have up to 50 meV left. The size correction (after Kumagai and Oba) uses a static permittivity of 18 to 28 by axis.", "N₂ is taken as no richer than at 1000 K and 1 bar, and all else is at 0 K.", "Only the nearest neighbours are listed, so longer bonds may be left out."], "caution": "Some of these results are doubtful; see the notes after them.", "structure": {"cell": {"a": 3.616, "c": 13.185}, "sites": [["Hf", "4f", "1/3", "2/3", 0.0981], ["N", "4f", "1/3", "2/3", 0.5659], ["Se", "2b", 0, 0, 0.25]], "relaxed_in": "r²SCAN", "starting_structure": "a calculated one from the Open Quantum Materials Database"}, "values": {"host_band_gap_eV": 1.47, "stable_charges": [1, 0], "transition_levels": [{"charges": "+1/0", "above_valence_band_eV": 1.46, "below_conduction_band_eV": 0.01, "kind": "shallow donor"}], "formation_energy_with_fermi_level_at_valence_band_top_eV": {"+1": 0.76, "0": 2.21}, "formation_energy_with_fermi_level_in_mid_gap_eV": 1.49, "growth_for_these_energies": {"favours_the_defect": "most", "chemical_potentials_from_elements_at_0_K_eV": {"S": -2.29, "N": -2.76}, "in_equilibrium_with": ["solid HfSe₂ from the Materials Project", "solid HfS from the Materials Project", "solid Hf₂N₂S (structure by analogy)"]}}, "ground_state": {"method": "r²SCAN", "program": "our DFT code", "energy_above_hull_meV_per_atom": 0, "magnetic_order": "none"}, "notes_on_the_results": {"notes": ["Aligned by the mean electrostatic potential, HSE06's valence-band top lies 0.32 eV below r²SCAN's, and its conduction-band bottom 0.20 eV above r²SCAN's, whose gap is 0.95 eV with the supercell's settings. These values leave out spin–orbit coupling, which narrows the ground state's gap by 0.04 eV. Unless it is said below, a deep level stays put while those edges move, so its depth changes by that edge's shift.", "The level (+1/0) is shallow: no deeper state of its electron was found by a search that began in PBEsol, and a hydrogen-like model with a calculated band mass of 0.43 free-electron masses binds it by roughly 0.014 eV.", "At a charge of +1, it has 4 Hf at 2.39 to 2.48 Å and 3 N at 2.81 Å, where N had 4 Hf at 2.13 to 2.16 Å and 3 N at 2.72 Å.", "At a charge of −1 the extra electrons spread widely from each of the search's usual starting structures that settled in PBEsol, whose conduction band lies too low. So four distorted starting structures were relaxed again at a k-point where that band lies 0.94 eV higher. None gave a settled structure with those electrons localised in the gap. A DX centre isn't ruled out.", "With the Fermi level at the valence-band top, the formation energy is 4.49 eV at a charge of −1. By these runs that charge is never stable, and in a larger cell the defect may not keep it.", "The remaining notes are on the crystal's structure and ground state.", "An estimate puts this formula's other structure higher. It rests on a stored DFT result in VASP's r²SCAN+rVV10, shifted by a fit to the scale of our DFT code's r²SCAN. Only the shift depends on a structure that a learned potential relaxed.", "At its size, the gap in r²SCAN is typically 20 to 40% too narrow, by our tests, and can be under half the real one."], "on_the_method": {"known_error": "Twenty donors' levels were 0.15 eV from measured ones on average, but the seven deeper than 0.1 eV were 0.4 off and the worst 1.4; formation energies were 0.5 eV off for Schottky and Frenkel pairs, nearly all in halides, and a like calculation of neutral oxygen vacancies was 0.8 eV off."}}, "run_times": {"this_property": ["Our DFT code, r²SCAN single point (10 atoms, 98 k-points): 5 s on 4 vCPUs (AMD EPYC).", "Our DFT code, HSE06 single point with band energies (10 atoms, 128 k-points, bands at 1 k-point): 47 s on 16 vCPUs (AMD EPYC).", "Our DFT code, r²SCAN single point with band energies (10 atoms, 192 k-points, bands at 4 k-points): 5 s on 4 vCPUs (AMD EPYC).", "Our DFT code, r²SCAN DFPT Γ-point phonons, permittivity and Born charges with their ground state (10 atoms, 128 k-points, further k-points of its own for the field's response): 25 s on 16 vCPUs (AMD EPYC).", "pydefect, finite-size charge corrections, 11 runs: 2 to 4 s each on 4 vCPUs (Intel Xeon), summing to 28 s.", "Its runs, timed or not, include those on the perfect crystal, and any on an element, but not those behind its hull of competing phases."]}}